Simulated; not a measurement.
{"formula": "SrZnNi(PO4)2", "space_group": "P-1", "property": "orbital make-up of the electronic states", "method": {"name": "r²SCAN+U (U = 2.4 eV on Ni), with Löwdin's projections of the states", "program": "our DFT code", "known_error": "In our tests on eleven compounds of Cr to Ni, VASP's U, which acts on other orbitals than our DFT code's, gave the d states 1 to 9 points more of the valence edge, in one made the lowest empty state another band's, and moved the d states' centre up by up to 0.4 eV and the anion's p down by up to 0.6 in the five where those were compared, while another choice of orbitals often changes a share by 10 to 60% of itself."}, "notes": ["Our DFT code projects the states on free atoms' orbitals, made orthogonal by Löwdin's method, and our own script averages over energy, so counts and shares are approximate.", "A shell's centre is the mean energy of the middle 80% of its filled states, over all its element's atoms, and its marks are the means around their 10% and 90% points. Its count includes its share of the bonds, so a formally empty shell has one too.", "What a shell has below the lowest energy that is counted, as in the 2s bands of N, O and F, is left out, so its count can be short.", "In our tests against measurement (in arXiv:1505.05245 and arXiv:2007.11150), r²SCAN put the d states of Zn and Cd 1.6 to 3.2 eV too high.", "Energies are from the valence-band top, and states are counted down to −12 eV, or −17 for Zn 3d. A shell may have gaps between its marks, so its centre is a mean and needn't be a level. Weight in a distant band can pull a mark far out, and the centre too.", "The U lowers the filled states of the shell that it acts on and raises the empty ones, so these figures depend on its size.", "The shares of the highest filled and the lowest empty state are means over any states that are degenerate with them. Those within 0.3 eV can differ, since a flatter band nearby can outweigh that state.", "The rest of the states lies in shells that aren't named, such as most elements' outer s, or in no orbital, as between the atoms. Most metals' empty p shells aren't projected on, so their neighbours' counts and shares take in part of that weight.", "The empty d shell of Sr is projected on for the shares, and not for the counts.", "The d shell of Sr is wide enough to take in part of the neighbours' states, so its weight in the filled states can be too high.", "The remaining notes are on the crystal's structure and ground state.", "In our tests on oxides of divalent Mn or Ni, the gap in r²SCAN with a U was mostly too narrow, by up to 1.8 eV.", "r²SCAN+U can choose the wrong magnetic order, or give one to a crystal that really has none."], "values": {"filled_shells": {"Zn 3d": {"electrons_per_atom": 9.9, "centre_eV": -4.3, "lower_mark_eV": -5.8, "upper_mark_eV": -2.3}, "Ni 3d": {"electrons_per_atom": 8.2, "centre_eV": -2.37, "lower_mark_eV": -5.1, "upper_mark_eV": -0.7}, "P 3p": {"electrons_per_atom": 1.0, "centre_eV": -5.18, "lower_mark_eV": -6.5, "upper_mark_eV": -2.5}, "O 2p": {"electrons_per_atom": 5.1, "centre_eV": -2.99, "lower_mark_eV": -6.5, "upper_mark_eV": -0.5}}, "shares_within_0.3_eV_of_the_valence_band_top_percent": {"O 2p": 83, "Ni 3d": 12, "Zn 3d": 3, "Sr 4d": 1, "the rest": 2}, "shares_within_0.3_eV_of_the_conduction_band_bottom_percent": {"Ni 3d": 85, "O 2p": 9, "P 3p": 1, "the rest": 4}, "shares_of_the_highest_filled_state_percent": {"O 2p": 78, "Ni 3d": 17, "Zn 3d": 1, "Sr 4d": 1, "the rest": 2}, "shares_of_the_lowest_empty_state_percent": {"Ni 3d": 85, "O 2p": 10, "P 3p": 1, "the rest": 4}}, "structure": {"cell": {"a": 5.419, "b": 6.842, "c": 9.264, "alpha": 110.65, "beta": 101.73, "gamma": 97.95}, "sites": [["Sr", "2i", 0.2551, 0.2016, 0.4491], ["Zn", "2i", 0.4866, 0.3859, 0.144], ["Ni", "2i", 0.1381, 0.8534, 0.0607], ["P", "2i", 0.1003, 0.5758, 0.2636], ["P", "2i", 0.343, 0.0223, 0.8017], ["O", "2i", 0.122, 0.4096, 0.1017], ["O", "2i", 0.1211, 0.9523, 0.8686], ["O", "2i", 0.1591, 0.8005, 0.263], ["O", "2i", 0.1721, 0.4734, 0.7126], ["O", "2i", 0.2394, 0.9993, 0.6312], ["O", "2i", 0.3043, 0.5525, 0.3937], ["O", "2i", 0.451, 0.1171, 0.1936], ["O", "2i", 0.5015, 0.2526, 0.92]], "relaxed_in": "r²SCAN+U (U = 2.4 eV on Ni)", "starting_structure": "a calculated one from the Open Quantum Materials Database"}, "ground_state": {"method": "r²SCAN+U", "program": "our DFT code", "energy_above_hull_meV_per_atom": 3, "magnetic_order": "antiferromagnetic"}, "run_times": {"this_property": ["Our DFT code, r²SCAN+U single point with density of states, 2 runs (52 atoms, 36 k-points, 378-point k-mesh for the density of states, spin-polarised): 7.1 to 9.0 min each on 16 vCPUs (AMD EPYC).", "Of these, the runs added for the analysis of the shells (methods run: r²SCAN+U) used 1.9 vCPU-hours.", "Of these, the runs added for the analysis of the band edges (methods run: r²SCAN+U) used 2.4 vCPU-hours.", "A calculation may also rest on runs that weren't added for it."]}}